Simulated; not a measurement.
{"molecule": "RuHCl", "what": "How chlorohydridoruthenium ionises, takes up an electron and breaks into ions, in the gas", "formula": "HClRu", "about": "Each species is calculated as one molecule in vacuum, in its lowest form found. Molecules are chosen to fill series, and some have never been made.", "series": ["The ions of MHCl, in the gas", "The ions of RuClX, in the gas", "The ions of RuHX, in the gas", "The ions of RuHₙCl, in the gas", "The ions of RuH₂₋ₙClₙ, in the gas", "The ions of RuHClₙ, in the gas", "Ions by the loss of H from MHCl, in the gas", "Ions by the loss of X from RuClX, in the gas", "Ions by the loss of H from RuHX, in the gas", "Ions by the loss of H from RuHClₙ, in the gas", "Ions by the loss of Cl from MHCl, in the gas", "Ions by the loss of Cl from RuClX, in the gas", "Ions by the loss of X from RuHX, in the gas", "Ions by the loss of Cl from RuHₙCl, in the gas", "Ions by the loss of Cl from RuHClₙ, in the gas"], "method": {"program": "PySCF 2.15.1, with density fitting. Our own code converges most of its orbitals, by direct minimisation, moves the atoms, and does some of its sums in a faster order.", "structures": "Relaxed in ωB97X-D3(BJ) and def2-TZVP (def2-SVP on C and H past 12 atoms), with core potentials beyond Kr, and with diffuse s and p functions for an anion. Differences of its forces gave the harmonic vibrations. Hirshfeld's charges and spins rest on spherical, spin-restricted Hartree–Fock atoms in their ground configurations, with fractional fillings.", "search": "A neutral's shapes, conformers and spins were searched with the learned potential OrbMol-v2, and then with DFT. Each ion was relaxed in its likely spins, first in def2-SVP, from the neutral's structure, from forms that the potential proposed and, with up to 8 atoms, from stretched and bent ones. It's the lowest form that any start reached, even if its bonds changed. Other isomers weren't searched for, and may lie lower.", "energies": "Differences of single points on those structures, with all electrons and scalar relativity (X2C), in x2c-TZVPPall with diffuse s, p and d functions (on H, x2c-TZVPall with a diffuse s). Each electronic state is the lowest found in ωB97X-D3(BJ), and the other methods start from it. Open shells are unrestricted, and so is a singlet where that was found to lower it. The main method is ωB97M-V, whose VV10 term is added after convergence, and B2GP-PLYP is a double hybrid. Each species has the spin that is lowest in ωB97M-V, unless all three other functionals put another lower. PBE0, and r²SCAN more so, tend to spread a hole or an extra electron too widely, which makes such ions too stable. An anion counts only if it holds its electron, in ωB97M-V and at its own structure, since the energy of one that doesn't depends on the basis.", "CCSD(T)": "On BHandHLYP's determinant of the same state, in x2c-QZVPPall with diffuse s to f functions (on H, x2c-TZVPPall with diffuse s and p). The empty orbitals are cut to the natural ones with fillings over about 10⁻⁴, and MP2 adds the rest. The valence is correlated, with the outer core of groups 1 to 12 and the filled d shell of groups 13 and 14. It isn't extrapolated to a complete basis.", "shared_terms": "Every method's value includes the same spin–orbit shift, from two-component X2C with Boettger's screening, in a split-valence basis, with 30% exact and 70% non-collinear Slater exchange, whose spin part is scaled where a transition metal's spin would otherwise change. In tests that scaling itself lowered a state by up to 0.14 eV (2% of an ionisation energy), and which states had it isn't recorded. The shift can also miss much of a degenerate level's lowering, which matters most in small radicals of heavy metals. Adiabatic values and thresholds are for 0 K, with the same unscaled zero-point energies. Vertical ones have none. An affinity is positive where the anion lies below the neutral.", "neutrals_whose_search_was_refined_in_PBE0-D3(BJ)_in_dft": ["RuCl"]}, "checks_against_measurements": ["On 24 measured vertical ionisation energies of transition metals' compounds (d⁰ and d¹⁰ halides and oxides, metallocenes and two carbonyls), ωB97M-V is off by a mean of 0.22 eV (2.3%), which passes the limit of 5% that was set beforehand, as do its trends. It had no case like this one, so this counts as unchecked.", "On 23 measured adiabatic ionisation energies of transition metals' compounds (small oxides, carbonyls, Cp compounds and three monofluorides), ωB97M-V is off by a mean of 0.22 eV (2.9%), which passes the limit of 5% that was set beforehand, as do its trends. It had no case like this one, so this counts as unchecked.", "On 36 measured adiabatic electron affinities of transition metals' compounds (mostly oxides and carbonyls, with only two halides), ωB97M-V is off by a mean of 0.20 eV (9.8%), which passes the limit of 12% that was set beforehand, as do its trends. It had no case like this one, so this counts as unchecked.", "On 14 measured vertical detachment energies (two thirds of them of metal halides' closed-shell anions), ωB97M-V is off by a mean of 0.13 eV (2.7%), but that is too few to judge. It gave no value for 1 more. Its mean signed error is -2.0%, and its largest is 0.22 eV. Its differences between related molecules are 17% off, and 5 of the 5 that are clearly not zero have the right sign. The other methods' mean errors are PBE0-D3(BJ) 11.1% on 14, r²SCAN-D4 15.0% on 14, B2GP-PLYP-D3(BJ) 5.4% on 14, CCSD(T) 1.2% on 14.", "On 16 measured thresholds of dissociative ionisation (of halomethanes, three hydrides and three carbonyls), ωB97M-V is off by a mean of 0.25 eV (2.1%), which passes the limit of 3% that was set beforehand, as do its trends. It had no case like this one, so this counts as unchecked.", "Vertical affinities and the other thresholds have no check of their own."], "check_of_the_search": "120 of these molecules, of up to 25 atoms, were drawn at random and calculated again from other starts, with twice the search. Of 63 main-group ones, 59 kept their ionisation energies and adiabatic affinity within 0.05 eV (about 0.5% of an ionisation energy), and in 1 a value changed by over 0.2 eV or only one search found the ion. Of 57 with a transition metal, 54 kept their ionisation energies and adiabatic affinity within 0.05 eV (about 0.5% of an ionisation energy), and in none a value changed by over 0.2 eV or only one search found the ion.", "check_in_a_second_code": "Psi4 1.11 repeated ωB97M-V's single points for 56 small molecules drawn at random, from its own first guess and with no search for the electronic state. Of 99 adiabatic ionisation energies and affinities, 88 agree within 0.02 eV (about 0.2% of an ionisation energy, or 1% of an affinity), and 9 differ by over 0.1 eV. In 8 of those Psi4's total energies are the higher, as they would be if it stopped in a higher state. The median difference is 0.3 meV. ", "doubts": ["Some of these results are doubtful; see the notes after them."], "ionisation": {"vertical_ionisation_energy": {"eV": {"ωB97M-V": 9.97, "PBE0-D3(BJ)": 9.71, "r²SCAN-D4": 9.54, "B2GP-PLYP-D3(BJ)": 9.78, "CCSD(T)": 9.74}, "agreement": "They agree on its sign, and span 0.43 eV (4% of ωB97M-V's).", "of_which_eV": {"spin–orbit": 0.03}}, "adiabatic_ionisation_energy": {"eV": {"ωB97M-V": 8.48, "PBE0-D3(BJ)": 8.44, "r²SCAN-D4": 8.36, "B2GP-PLYP-D3(BJ)": 8.43, "CCSD(T)": 8.5}, "agreement": "They agree on its sign, and span 0.14 eV (2% of ωB97M-V's).", "of_which_eV": {"zero-point": 0.05, "spin–orbit": 0.03}}, "the_ion's_relaxation_from_the_neutral's_structure_in_ωB97M-V_eV": -1.54, "the_orbital_that_is_emptied_in_ωB97M-V": {"percent_on": {"Ru 4d": 100}, "rms_radius_Å": 1.0, "without_that_electron_it_is_a": "sextet"}}, "attachment": {"vertical_electron_affinity": {"eV": {"ωB97M-V": 2.23, "PBE0-D3(BJ)": 2.03, "r²SCAN-D4": 2.06, "B2GP-PLYP-D3(BJ)": 2.19, "CCSD(T)": 2.17}, "agreement": "They agree on its sign, and span 0.20 eV (9% of ωB97M-V's).", "of_which_eV": {"spin–orbit": 0.01}}, "adiabatic_electron_affinity": {"eV": {"ωB97M-V": 2.36, "PBE0-D3(BJ)": 2.1, "r²SCAN-D4": 2.1, "B2GP-PLYP-D3(BJ)": 2.29, "CCSD(T)": 2.27}, "agreement": "They agree on its sign, and span 0.26 eV (11% of ωB97M-V's).", "of_which_eV": {"zero-point": 0.01, "spin–orbit": 0.01}}, "anion's_vertical_detachment_energy": {"eV": {"ωB97M-V": 2.42, "PBE0-D3(BJ)": 2.19, "r²SCAN-D4": 2.2, "B2GP-PLYP-D3(BJ)": 2.35, "CCSD(T)": 2.32}, "agreement": "They agree on its sign, and span 0.23 eV (10% of ωB97M-V's).", "of_which_eV": {"spin–orbit": 0.01}}, "the_ion's_relaxation_from_the_neutral's_structure_in_ωB97M-V_eV": -0.12, "the_extra_electron's_orbital_in_the_relaxed_anion_in_ωB97M-V": {"percent_on": {"Ru 4d": 48, "Ru 5s": 45, "H 1s": 5}, "rms_radius_Å": 1.7, "without_that_electron_it_is_a": "quintet"}}, "breaking": {"a_threshold_is": "The least energy that an electron has to bring, for two parts at rest in their lowest forms. An ion can appear later than that, since no barrier or rate of breaking is calculated, and attachment happens only at the molecule's resonances, which aren't calculated either. A negative threshold means that the step gives out energy. To break a bond into neutrals or an ion pair, an electron usually has to excite the molecule first, which can take several eV more than the energy given. Only the breaks that are listed were calculated, and another, such as one within a ligand or the loss of H2 or HX, may need less.", "breaks": [{"parts": [{"species": "RuCl", "name": "ruthenium monochloride", "spins": {"RuCl": "quartet", "RuCl⁺": "quintet", "RuCl⁻": "quintet"}, "in_ωB97M-V_eV": {"adiabatic ionisation energy": 8.3, "adiabatic electron affinity": 1.24}}, {"species": "H", "name": "hydrogen atom", "spins": {"H": "doublet", "H⁺": "singlet", "H⁻": "singlet"}, "in_ωB97M-V_eV": {"adiabatic ionisation energy": 13.45, "adiabatic electron affinity": 0.76}}], "thresholds": [{"bond dissociation energy at 0 K": "RuHCl → RuCl + H", "eV": {"ωB97M-V": 2.25, "PBE0-D3(BJ)": 2.36, "r²SCAN-D4": 2.57, "B2GP-PLYP-D3(BJ)": 2.29, "CCSD(T)": 2.52}, "agreement": "They agree on its sign, and span 0.32 eV (14% of ωB97M-V's).", "of_which_eV": {"zero-point": -0.13, "spin–orbit": -0.16}}, {"dissociative ionisation": "e⁻ + RuHCl → RuCl⁺ + H + 2 e⁻", "eV": {"ωB97M-V": 10.55, "PBE0-D3(BJ)": 10.5, "r²SCAN-D4": 10.63, "B2GP-PLYP-D3(BJ)": 10.47, "CCSD(T)": 10.64}, "agreement": "They agree on its sign, and span 0.17 eV (2% of ωB97M-V's).", "of_which_eV": {"zero-point": -0.13, "spin–orbit": 0.0}, "dissociation_energy_of_RuHCl⁺_into_these_in_ωB97M-V_eV": 2.07}, {"dissociative ionisation": "e⁻ + RuHCl → RuCl + H⁺ + 2 e⁻", "eV": {"ωB97M-V": 15.7, "PBE0-D3(BJ)": 15.99, "r²SCAN-D4": 16.18, "B2GP-PLYP-D3(BJ)": 15.87, "CCSD(T)": 16.13}, "agreement": "They agree on its sign, and span 0.48 eV (3% of ωB97M-V's).", "of_which_eV": {"zero-point": -0.13, "spin–orbit": -0.16}, "dissociation_energy_of_RuHCl⁺_into_these_in_ωB97M-V_eV": 7.22}, {"dissociative attachment": "e⁻ + RuHCl → RuCl⁻ + H", "eV": {"ωB97M-V": 1.01, "PBE0-D3(BJ)": 1.03, "r²SCAN-D4": 1.06, "B2GP-PLYP-D3(BJ)": 0.9, "CCSD(T)": 0.95}, "agreement": "They agree on its sign, and span 0.16 eV (16% of ωB97M-V's).", "of_which_eV": {"zero-point": -0.14, "spin–orbit": -0.01}, "dissociation_energy_of_RuHCl⁻_into_these_in_ωB97M-V_eV": 3.37}, {"dissociative attachment": "e⁻ + RuHCl → RuCl + H⁻", "eV": {"ωB97M-V": 1.49, "PBE0-D3(BJ)": 1.77, "r²SCAN-D4": 1.9, "B2GP-PLYP-D3(BJ)": 1.79, "CCSD(T)": 1.8}, "agreement": "They agree on its sign, and span 0.41 eV (28% of ωB97M-V's).", "of_which_eV": {"zero-point": -0.13, "spin–orbit": -0.16}, "dissociation_energy_of_RuHCl⁻_into_these_in_ωB97M-V_eV": 3.84}, {"ion pair": "e⁻ + RuHCl → RuCl⁺ + H⁻ + e⁻", "eV": {"ωB97M-V": 9.79, "PBE0-D3(BJ)": 9.92, "r²SCAN-D4": 9.95, "B2GP-PLYP-D3(BJ)": 9.96, "CCSD(T)": 9.92}, "agreement": "They agree on its sign, and span 0.17 eV (2% of ωB97M-V's).", "of_which_eV": {"zero-point": -0.13, "spin–orbit": 0.0}}]}, {"parts": [{"species": "RuH", "name": "ruthenium monohydride", "spins": {"RuH": "quartet", "RuH⁺": "quintet", "RuH⁻": "triplet"}, "in_ωB97M-V_eV": {"adiabatic ionisation energy": 8.23, "adiabatic electron affinity": 0.66}}, {"species": "Cl", "name": "chlorine atom", "spins": {"Cl": "doublet", "Cl⁺": "triplet", "Cl⁻": "singlet"}, "in_ωB97M-V_eV": {"adiabatic ionisation energy": 12.99, "adiabatic electron affinity": 3.59}}], "thresholds": [{"bond dissociation energy at 0 K": "RuHCl → RuH + Cl", "eV": {"ωB97M-V": 3.46, "PBE0-D3(BJ)": 3.49, "r²SCAN-D4": 3.63, "B2GP-PLYP-D3(BJ)": 3.44, "CCSD(T)": 3.54}, "agreement": "They agree on its sign, and span 0.19 eV (5% of ωB97M-V's).", "of_which_eV": {"zero-point": -0.04, "spin–orbit": -0.03}}, {"dissociative ionisation": "e⁻ + RuHCl → RuH⁺ + Cl + 2 e⁻", "eV": {"ωB97M-V": 11.68, "PBE0-D3(BJ)": 11.76, "r²SCAN-D4": 11.96, "B2GP-PLYP-D3(BJ)": 11.63, "CCSD(T)": 11.69}, "agreement": "They agree on its sign, and span 0.33 eV (3% of ωB97M-V's).", "of_which_eV": {"zero-point": -0.04, "spin–orbit": -0.03}, "dissociation_energy_of_RuHCl⁺_into_these_in_ωB97M-V_eV": 3.21}, {"dissociative ionisation": "e⁻ + RuHCl → RuH + Cl⁺ + 2 e⁻", "eV": {"ωB97M-V": 16.44, "PBE0-D3(BJ)": 16.46, "r²SCAN-D4": 16.66, "B2GP-PLYP-D3(BJ)": 16.32, "CCSD(T)": 16.44}, "agreement": "They agree on its sign, and span 0.34 eV (2% of ωB97M-V's).", "of_which_eV": {"zero-point": -0.04, "spin–orbit": 0.0}, "dissociation_energy_of_RuHCl⁺_into_these_in_ωB97M-V_eV": 7.96}, {"dissociative attachment": "e⁻ + RuHCl → RuH⁻ + Cl", "eV": {"ωB97M-V": 2.79, "PBE0-D3(BJ)": 2.89, "r²SCAN-D4": 2.92, "B2GP-PLYP-D3(BJ)": 2.93, "CCSD(T)": 2.79}, "agreement": "They agree on its sign, and span 0.14 eV (5% of ωB97M-V's).", "of_which_eV": {"zero-point": -0.05, "spin–orbit": -0.03}, "dissociation_energy_of_RuHCl⁻_into_these_in_ωB97M-V_eV": 5.15}, {"dissociative attachment": "e⁻ + RuHCl → RuH + Cl⁻", "eV": {"ωB97M-V": -0.13, "PBE0-D3(BJ)": -0.03, "r²SCAN-D4": 0.06, "B2GP-PLYP-D3(BJ)": -0.07, "CCSD(T)": 0.01}, "agreement": "They disagree on its sign, and span 0.19 eV (146% of ωB97M-V's).", "of_which_eV": {"zero-point": -0.04, "spin–orbit": 0.01}, "dissociation_energy_of_RuHCl⁻_into_these_in_ωB97M-V_eV": 2.23}, {"ion pair": "e⁻ + RuHCl → RuH⁺ + Cl⁻ + e⁻", "eV": {"ωB97M-V": 8.1, "PBE0-D3(BJ)": 8.24, "r²SCAN-D4": 8.39, "B2GP-PLYP-D3(BJ)": 8.12, "CCSD(T)": 8.17}, "agreement": "They agree on its sign, and span 0.29 eV (4% of ωB97M-V's).", "of_which_eV": {"zero-point": -0.04, "spin–orbit": 0.01}}]}], "notes": ["In ωB97M-V the lowest dissociative ionisation here is e⁻ + RuHCl → RuCl⁺ + H + 2 e⁻, at 10.55 eV. It's the lowest in the other methods too.", "In ωB97M-V the lowest dissociative attachment here is e⁻ + RuHCl → RuH + Cl⁻, at -0.13 eV. It's the lowest in the other methods too."]}, "structures": [{"species": "RuHCl", "spin": "quintet", "⟨S²⟩_in_ωB97M-V": 6.01, "spins_relaxed": ["singlet", "triplet", "quintet"], "electronic_energies_of_other_low_spins_over_this_one_eV": {"triplet": {"ωB97M-V": -0.05, "PBE0-D3(BJ)": 0.07, "r²SCAN-D4": 0.09, "B2GP-PLYP-D3(BJ)": 0.06}, "singlet": {"ωB97M-V": 0.28, "PBE0-D3(BJ)": 0.42, "r²SCAN-D4": 0.37, "B2GP-PLYP-D3(BJ)": 0.42, "note": "This is a mixture of spins (⟨S²⟩ is 1.00 in ωB97M-V), so the pure singlet's gap may differ much."}}, "starts_relaxed": {"by the learned potential": 30, "by DFT": 15}, "in_ωB97X-D3(BJ)": {"parts": [{"part": "Ru", "count": 1, "Hirshfeld_charge_e": 0.47, "Hirshfeld_spin": 3.65}, {"part": "H", "count": 1, "distances_Å": {"Ru–H": 1.679}, "Hirshfeld_charge_e": -0.17, "Hirshfeld_spin": 0.1}, {"part": "Cl", "count": 1, "distances_Å": {"Ru–Cl": 2.262}, "Hirshfeld_charge_e": -0.3, "Hirshfeld_spin": 0.26}], "angles_degrees": {"Cl–Ru–H": [156]}, "zero_point_energy_eV": 0.155, "harmonic_wavenumbers_cm⁻¹": "257 386 1856", "atoms_Å": "Ru 0.000 0.000 0.000; H -0.799 -1.458 -0.239; Cl 1.622 1.357 0.803"}}, {"species": "RuHCl⁺", "spin": "quartet", "⟨S²⟩_in_ωB97M-V": 3.77, "spins_relaxed": ["doublet", "quartet", "sextet"], "starts_relaxed": {"by the learned potential": 60, "by DFT": 18}, "in_ωB97X-D3(BJ)": {"parts": [{"part": "Ru", "count": 1, "Hirshfeld_charge_e": 0.89, "Hirshfeld_spin": 2.58}, {"part": "H", "count": 1, "distances_Å": {"Ru–H": 1.545}, "Hirshfeld_charge_e": 0.03, "Hirshfeld_spin": -0.03}, {"part": "Cl", "count": 1, "distances_Å": {"Ru–Cl": 2.099}, "Hirshfeld_charge_e": 0.08, "Hirshfeld_spin": 0.45}], "angles_degrees": {"Cl–Ru–H": [87]}, "zero_point_energy_eV": 0.205, "harmonic_wavenumbers_cm⁻¹": "494 596 2210", "atoms_Å": "Ru 0.000 0.000 0.000; H 0.138 -1.475 0.439; Cl 1.736 0.389 1.114"}}, {"species": "RuHCl⁻", "spin": "quartet", "⟨S²⟩_in_ωB97M-V": 3.76, "spins_relaxed": ["doublet", "quartet", "sextet"], "starts_relaxed": {"by the learned potential": 44, "by DFT": 18}, "in_ωB97X-D3(BJ)": {"parts": [{"part": "Ru", "count": 1, "Hirshfeld_charge_e": -0.22, "Hirshfeld_spin": 2.86}, {"part": "H", "count": 1, "distances_Å": {"Ru–H": 1.729}, "Hirshfeld_charge_e": -0.27, "Hirshfeld_spin": 0.03}, {"part": "Cl", "count": 1, "distances_Å": {"Ru–Cl": 2.358}, "Hirshfeld_charge_e": -0.51, "Hirshfeld_spin": 0.11}], "angles_degrees": {"Cl–Ru–H": [180]}, "zero_point_energy_eV": 0.148, "harmonic_wavenumbers_cm⁻¹": "223 227 296 1639", "atoms_Å": "Ru 0.000 0.000 0.000; H -1.197 -1.111 -0.569; Cl 1.633 1.511 0.781"}}], "notes_on_the_results": {"doubts": ["ωB97M-V is 0.42 eV from CCSD(T) for e⁻ + RuHCl → RuCl + H⁺ + 2 e⁻, so the main value is unsure.", "The methods disagree on the spin of RuHCl: the triplet is lower in ωB97M-V, by up to 0.05 eV. The relaxed RuHCl is taken as the quintet in every method.", "The methods disagree on the spin of RuH⁺: the triplet is lower in ωB97M-V, by up to 0.20 eV. The relaxed RuH⁺ is taken as the quintet in every method.", "In ωB97M-V, RuH⁻ is a mixture of spins (⟨S²⟩ is 2.32, against 2.00 for a pure triplet), and no energy is corrected for that."]}, "run_times": ["search over shapes, conformers and spins, with the learned potential OrbMol-v2, 2 runs (2 to 3 atoms): 12 to 14 s each on 4 vCPUs (AMD EPYC).", "ωB97X-D3(BJ) relaxations of a neutral species, with its vibrations, and its single points in four functionals and with spin–orbit coupling, and its ions at that structure, its Hartree–Fock orbitals and its dipole in small fields, in PySCF, 5 runs (1 to 3 atoms): 6 to 379 s each on 4 vCPUs (AMD EPYC, Intel Xeon).", "CCSD(T) in a quadruple-zeta basis, in PySCF, 6 runs (2 to 3 atoms): 70 to 306 s each on 8 vCPUs (AMD EPYC, Intel Xeon).", "search over the ions' shapes, conformers and spins, with the learned potential OrbMol-v2 (3 atoms): 19 s on 4 vCPUs (AMD EPYC).", "ωB97X-D3(BJ) relaxations of a cation, with its vibrations, and its single points in four functionals and with spin–orbit coupling, in PySCF, 5 runs (1 to 3 atoms): 4 to 273 s each on 4 vCPUs (AMD EPYC, Intel Xeon).", "ωB97X-D3(BJ) relaxations of an anion, with its vibrations, and its single points in four functionals and with spin–orbit coupling, in PySCF, 5 runs (1 to 3 atoms): 4 to 406 s each on 4 vCPUs (AMD EPYC, Intel Xeon).", "CCSD(T) in a quadruple-zeta basis, in PySCF, 9 runs (1 to 2 atoms): 4 to 128 s each on 4 vCPUs (AMD EPYC)."]}